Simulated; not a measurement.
{"formula": "Ni8RhIr2", "space_group": "C2/m", "property": "Mössbauer parameters", "of": {"nucleus": "193Ir"}, "method": {"name": "r²SCAN", "program": "dft", "known_error": "These runs use the DFT code's usual PAW data, as the ground state did."}, "notes": ["The hyperfine field rests on the calculated magnetic order, leaves out its orbital and dipolar parts, which can be as large, and isn't given as a value. It has hardly been tested at this nucleus, and may be several times off.", "Spin–orbit coupling is left out, which can move the gradients at and beside Ir. In our tests it moved some heavy elements' by next to nothing, and Bi's in Bi₂Se₃ by over half.", "The gradients are those of the magnetic state, whose order, uneven filling of the orbitals or slight distortion can give a site a gradient or an asymmetry that the structure's symmetry forbids.", "The remaining notes are on the crystal's structure and ground state.", "The magnetic orders were compared without spin–orbit coupling, which is strong on Rh, and can change which is lowest.", "r²SCAN can give a metal moments that are too large, or that the real one lacks, and can choose the wrong order."], "structure": {"cell": {"a": 12.987, "b": 3.6, "c": 5.699, "beta": 105.22}, "sites": [["Ni", "4i", 0.0878, 0, 0.4536], ["Ni", "4i", 0.1817, 0, 0.9141], ["Ni", "4i", 0.3652, 0, 0.8187], ["Ni", "4i", 0.4543, 0, 0.2759], ["Rh", "2a", 0, 0, 0], ["Ir", "4i", 0.2752, 0, 0.3602]], "relaxed_in": "r²SCAN", "starting_structure": "a calculated one from the Alexandria database"}, "values": {"sites": {"Ir": {"isomer_shift_mm_per_s": 0.73, "quadrupole_splitting_mm_per_s": -0.15, "Vzz_1e21_V_per_m2": -0.92, "asymmetry": 0.72, "Vzz_axis": "at 36° to its shortest bond (to Ni)", "contact_hyperfine_field_T": null}}}, "ground_state": {"method": "r²SCAN", "program": "dft", "energy_above_hull_meV_per_atom": 22, "magnetic_order": "ferromagnetic"}, "notes_on_the_results": {"notes": ["The parameters are for atoms at rest. Velocities are for the γ ray of 73 keV. The splitting has the sign of eQVzz, for the ground level's tabulated quadrupole moment Q of +751 mb (Stone, IAEA, INDC(NDS)-0833, 2021).", "At Ir, a coarser mesh of k-points changes the quadrupole splitting by 0.01 mm/s.", "At Ir the calculation gives a contact hyperfine field of −63.8 T, counted as positive along the crystal's net spin moment.", "By Löwdin's projections in the DFT code, Ir's d orbitals hold 8.05 electrons, and dxy + dx²−y² − (dxz + dyz)/2 − dz² is +0.06, with z along the axis of Vzz. These counts move charge from anions to cations, so they compare only between sites with like neighbours, and to about 0.03 electron. A positive imbalance makes Vzz more positive, but uneven p orbitals, which aren't counted, often outweigh it.", "The isomer shift is against Ir metal, from the density at the nucleus by a straight line that is fitted to the measured shifts of 7 sites. So few sites make the known error itself unsure, and five of them are complex ions, which we calculated in salts of our own choice."]}, "run_times": {"this_property": ["r²SCAN single point with electric field gradients (11 atoms, 1,440 k-points, spin-polarised): 1.7 min on 16 vCPUs (Intel Xeon).", "r²SCAN single point with electric field gradients on a coarser k-mesh as a check (11 atoms, 800 k-points, spin-polarised): 1.9 min on 16 vCPUs (Intel Xeon).", "r²SCAN single point (11 atoms, 800 k-points, spin-polarised): 2.5 min on 16 vCPUs (Intel Xeon).", "Together these used 98 vCPU-minutes."]}}